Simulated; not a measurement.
{"formula": "SrTe", "space_group": "Fm-3m", "property": "point defect", "of": {"defect": "La on Sr's site"}, "method": {"name": "r²SCAN+rVV10 supercell at one k-point, searched from several starting structures in PBEsol, corrected for its size, and set against HSE06's band edges", "program": "VASP 6.6.1, with our DFT code for the band edges and the permittivity, and pydefect 0.10.1 for the correction", "known_error": "Twenty donors' levels were 0.15 eV from measured ones on average, but the seven deeper than 0.1 eV were 0.4 off and the worst 1.4; formation energies were 0.5 eV off for Schottky and Frenkel pairs, nearly all in halides, and a like calculation of neutral oxygen vacancies was 0.8 eV off."}, "notes": ["Charges from +1 to −3 were calculated, in a supercell of 54 atoms whose images lie 14.1 Å apart. There, at one mean-value k-point, away from Γ, VASP relaxed 18 defect structures with PBEsol, and then, with r²SCAN+rVV10, the best at each charge that the defect held. A relaxation stops, often at its first step in the second functional, once it is predicted to gain under 4 meV more in the first or 8 meV in the second, and that gain is counted. One that runs out of steps may have up to 50 meV left. The size correction (after Kumagai and Oba) uses a static permittivity of 10.2.", "The remaining notes are on the crystal's structure and ground state.", "The gap in r²SCAN+rVV10 is typically 20 to 30% too narrow, by our tests.", "With spin–orbit coupling a gap in r²SCAN+rVV10 is usually too narrow, so it needn't be nearer the real one than the gap without."], "caution": "Some of these results are doubtful; see the notes after them.", "structure": {"cell": {"a": 6.666}, "sites": [["Sr", "4a", 0, 0, 0], ["Te", "4b", 0.5, 0.5, 0.5]], "relaxed_in": "r²SCAN+rVV10", "starting_structure": "a calculated one from the Materials Project"}, "values": {"host_band_gap_eV": 2.45, "stable_charges": [1, 0], "further_charges_may_be_stable": true, "transition_levels": [{"charges": "+1/0", "above_valence_band_eV": null, "below_conduction_band_eV": null}], "formation_energy_with_fermi_level_at_valence_band_top_eV": {"+1": -1.8, "0": null}, "formation_energy_with_fermi_level_in_mid_gap_eV": -0.58, "growth_for_these_energies": {"favours_the_defect": "most", "chemical_potentials_from_elements_at_0_K_eV": {"La": -0.03, "Sr": -0.42}, "in_equilibrium_with": ["solid LaTe from the Materials Project"]}, "unpaired_electrons": {"+1": 0, "0": 1}}, "ground_state": {"method": "r²SCAN+rVV10", "program": "our DFT code", "energy_above_hull_meV_per_atom": 0, "magnetic_order": "none"}, "notes_on_the_results": {"notes": ["Aligned by the mean electrostatic potential, HSE06's valence-band top lies 0.26 eV below r²SCAN+rVV10's, and its conduction-band bottom 0.13 eV above r²SCAN+rVV10's, whose gap is 2.05 eV with the supercell's settings. These values leave out spin–orbit coupling, which narrows the ground state's gap by 0.27 eV. Unless it is said below, a deep level stays put while those edges move, so its depth changes by that edge's shift.", "It isn't known whether the defect can turn negative.", "At a charge of +1, it has 6 Te at 3.24 Å, where Sr had 6 Te at 3.33 Å. At a charge of 0 the defect has the localised electron. 62% of its orbital is on one La. The La's 6 bonds to Te, of 3.24 Å, lengthen by between 0.07 and 0.13 Å.", "The following capture's numbers are only for information, and aren't settled, since the energy of one of its two charges isn't. At a charge of 0 the defect can capture a hole from the valence-band top, which frees 2.29 eV. The atoms then move, by 3.2 amu^½ Å in mass-weighted distance, and give 0.36 eV to phonons, so the emission peaks at 1.93 eV. Of that relaxation, 0.14 eV is the correction for the cell's size, mostly for the ions' polarisation beyond it. The motion and its forces are only those within the cell. By the forces that set off that motion, the phonons' mean energy is 16 meV, and so the Huang–Rhys factor is 22. That makes the band 0.18 eV wide at half its height in the cold, and 0.32 eV at 300 K. The two states' parabolas cross 2.6 eV up, which is the classical barrier to capture without light. Any error in HSE06's gap passes into these energies.", "Where La has a partly filled d or f shell, its levels are less sure, since r²SCAN misplaces such a shell. At a charge of −1 the extra electrons spread widely from each of the search's usual starting structures that settled in PBEsol, whose conduction band lies too low. So three distorted starting structures were relaxed again at a k-point where that band lies 0.23 eV higher. None gave a settled structure with those electrons localised in the gap. A DX centre isn't ruled out.", "At a charge of 0 the electron settles on La, whose empty 4f levels r²SCAN puts too low, so that charge's energy and levels aren't settled.", "These numbers aren't settled, and are only for information. With the Fermi level at the valence-band top, the formation energy came out at 0.49 eV at a charge of 0. A localised carrier's energy is from an orbital of the distorted cell without it, and moves with its band edge from r²SCAN to HSE06. Counted from the valence-band top, the runs put the level (+1/0) at 2.29 eV.", "With the Fermi level less than 1.80 eV above the valence-band top its energy is below zero, so it would form until it had pushed the Fermi level back.", "Only the nearest neighbours are listed, so longer bonds may be left out. HSE06 often makes so wide a gap too narrow, by a few tenths of an eV or, in the widest, by over 2 eV, so levels may lie further from one edge or both than is given, and one just inside the true gap may be missed. The edges' error also passes into the formation energies of charged states, and of those with a shallow or localised carrier."]}, "run_times": {"this_property": ["Our DFT code, r²SCAN single point, 2 runs (2 atoms): 5 s (8×8×8 k-mesh) and 6 s (5×5×5 k-mesh) on 4 vCPUs (AMD EPYC).", "Our DFT code, r²SCAN single point with band energies, 4 runs (2 atoms): from 4 s (5×5×5 k-mesh, bands at 6 k-points) to 6 s (5×5×5 k-mesh, bands at 12 k-points) on 4 vCPUs (AMD EPYC), summing to 21 s.", "Our DFT code, HSE06 single point with band energies (2 atoms, 5×5×5 k-mesh, bands at 1 k-point): 5 s on 16 vCPUs (AMD EPYC).", "Our DFT code, r²SCAN DFPT Γ-point phonons, permittivity and Born charges with their ground state (2 atoms, 6×6×6 k-mesh, further k-points of its own for the field's response): 11 s on 4 vCPUs (AMD EPYC).", "pydefect, finite-size charge corrections, 23 runs: 2 to 4 s each on 4 vCPUs, summing to 62 s.", "Its runs, timed or not, include those on the perfect crystal, and any on an element, but not those behind its hull of competing phases."]}}